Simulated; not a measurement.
{"material": "amorphous Si₄₂N₃₂H₂₆ at 2.024 g/cm³", "nominal_atomic_percent": {"H": 26.0, "N": 32.0, "Si": 42.0}, "how_its_cells_were_made": "Learned potentials (NEPs) cooled 6 melts of about 123 atoms (starting temperature 3400 to 4000 K) at 7.5 to 33 K/ps, at the stated density. Of several coolings of each, the amorphous one of lowest energy was annealed by the learned potential PET-MAD. The amorphous ones were 4 from NEP89 and 2 from the NEP fitted to PBEsol. VASP, in r²SCAN+rVV10 without spin, then relaxed each glass's atoms at 0 K. Springs hindered gas molecules from forming while it was hot. The density is an input. So fast a quench leaves far more dangling bonds than a real film has, and the composition may really crystallise or unmix.", "cell": "Number 4 of 6. One cell's values scatter about the glass's.", "atoms_in_the_cell": {"H": 32, "N": 40, "Si": 52}, "structure": {"method": "A learned potential's quench, last relaxed in r²SCAN+rVV10 by our DFT code.", "cubic_cell_side_angstrom": 11.898, "positions_angstrom": {"H": [[2.77, 3.56, 1.19], [9.41, 0.35, 5.25], [8.07, 5.78, 11.36], [3.65, 10.38, 3.81], [1.92, 0.75, 3.91], [6.67, 5.69, 8.74], [9.71, 7.82, 10.33], [0.54, 5.27, 4.15], [4.84, 1.48, 2.18], [4.33, 6.34, 4.16], [8.52, 8.06, 11.67], [10.22, 11.51, 1.15], [4.99, 6.1, 10.36], [2.18, 5.58, 2.37], [9.48, 3.02, 9.18], [4.51, 8.17, 3.36], [7.92, 1.29, 6.53], [11.32, 8.85, 11.8], [9.97, 6.3, 0.87], [10.3, 8.53, 2.52], [11.07, 2.2, 4.73], [8.71, 1.72, 3.2], [3.63, 6.04, 0.43], [4.24, 8.81, 0.89], [6.98, 3.85, 10.47], [2.64, 10.89, 1.3], [8.76, 2.29, 11.16], [3.43, 7.71, 9.54], [9.45, 3.99, 0.42], [11.84, 6.58, 10.4], [1.49, 7.89, 10.9], [1.0, 3.51, 2.76]], "N": [[5.46, 11.11, 1.03], [3.36, 9.83, 7.69], [3.67, 0.45, 5.85], [5.31, 9.34, 5.71], [9.66, 11.44, 7.89], [3.52, 4.46, 5.63], [7.91, 9.54, 8.75], [1.06, 11.78, 11.28], [3.66, 1.0, 11.87], [11.13, 10.32, 5.52], [4.45, 3.73, 11.27], [0.3, 10.48, 8.09], [3.36, 7.24, 6.51], [6.18, 9.06, 11.04], [11.84, 4.09, 9.67], [0.56, 7.67, 5.5], [8.31, 9.92, 5.98], [2.95, 0.27, 8.48], [5.47, 10.74, 9.02], [6.34, 10.17, 3.63], [11.8, 0.64, 6.73], [11.49, 1.34, 9.38], [1.84, 2.65, 10.72], [1.18, 5.32, 6.87], [3.53, 10.37, 10.83], [7.97, 10.13, 1.23], [9.6, 10.52, 10.67], [10.33, 8.37, 7.24], [6.37, 1.79, 0.05], [10.51, 5.77, 5.88], [5.62, 8.08, 8.18], [8.1, 7.22, 7.21], [10.4, 5.7, 8.33], [11.2, 3.23, 7.18], [1.58, 2.61, 5.7], [7.63, 0.38, 9.7], [5.87, 5.96, 6.2], [1.1, 7.69, 8.31], [2.45, 3.31, 8.21], [2.4, 5.48, 10.08]], "Si": [[0.58, 11.0, 6.39], [2.6, 11.48, 11.84], [9.91, 7.6, 3.62], [6.3, 9.26, 9.31], [2.34, 4.1, 2.49], [3.56, 2.31, 10.82], [9.43, 5.36, 11.75], [1.65, 3.99, 9.61], [11.39, 4.93, 7.09], [7.18, 4.91, 5.36], [10.9, 5.52, 9.96], [10.9, 2.89, 8.85], [2.73, 1.57, 4.86], [11.72, 8.88, 8.5], [2.23, 3.94, 6.61], [6.51, 6.65, 7.63], [3.58, 1.97, 8.54], [7.86, 1.12, 11.28], [5.11, 0.88, 0.85], [7.24, 1.43, 3.31], [4.95, 1.35, 6.77], [2.82, 11.3, 6.92], [8.54, 8.86, 7.32], [6.78, 11.01, 2.19], [0.85, 1.28, 10.53], [3.87, 3.47, 4.16], [3.75, 10.74, 9.15], [9.68, 6.64, 7.13], [2.06, 7.19, 9.72], [6.04, 0.47, 8.94], [4.28, 6.01, 5.6], [6.6, 4.87, 1.7], [8.69, 11.0, 9.26], [11.27, 0.05, 8.26], [4.8, 9.46, 4.03], [9.63, 11.1, 6.13], [6.35, 7.17, 2.0], [6.84, 0.87, 5.6], [11.56, 6.36, 4.61], [1.62, 7.04, 6.76], [4.4, 8.62, 7.03], [9.04, 11.18, 0.32], [4.83, 9.81, 11.87], [6.14, 3.6, 3.58], [6.72, 10.39, 5.35], [6.16, 3.53, 11.67], [11.85, 2.17, 5.99], [10.56, 9.04, 10.54], [7.88, 6.33, 3.48], [11.0, 8.63, 5.52], [3.89, 5.37, 11.03], [7.36, 8.66, 0.43]]}}, "density": {"method": "It's an input.", "g_per_cm3": 2.02}, "pressure": {"method": "The static pressure at that density, in r²SCAN+rVV10 by our DFT code.", "known_error": "It was within 1.5 GPa of VASP's in 19 films. It depends on the quench, and isn't a prediction of a deposited film's stress.", "gpa": -0.7}, "thermal_conductivity": {"method": "Calculated by the harmonic theory of Allen and Feldman, in r²SCAN+rVV10 without spin, by our plane-wave PAW DFT code. That relaxed the cell's atoms again at its volume, to 0.003 eV/Å, and found its force constants by perturbation theory, at 500 eV and the k-point (¼, ¼, ¼). They were interpolated to 4×4×4 wavevectors. The long-ranged forces of the Born charges are left out in this cell, where the filled and empty levels at that k-point, which may be a defect's, lie within 0.5 eV, and the levels there are smeared by 0.05 eV. A mode's diffusivity sums its couplings to the others by the heat flux, and we gave that sum's delta function a Gaussian's standard deviation of 1.5 meV, which is four spacings of the lower half of the modes. The modes have Bose–Einstein statistics, and the structure is frozen at every temperature. Anharmonicity, the long free paths of sound waves, any electrons' heat and a film's interfaces are left out.", "known_error": "It failed its check, and can read far too low. For 17 films of silicon nitride, silicon and carbon at room temperature, it gave a median 0.7 of the measured value, and 0.4 to 1.0 for eight in ten. It told them apart no better than one constant does. Hydrogenated silicon came out at a third of the measured value, and a bulk diamond-like carbon at under a tenth. Three carbon films read 0.8 to 1.5 at room temperature, and 0.4 to 0.9 at 100 K.", "at_300_k_w_per_m_k": 0.564, "along_x_y_and_z_at_300_k_w_per_m_k": [0.593, 0.698, 0.399], "by_temperature_w_per_m_k": {"100 K": 0.268, "150 K": 0.381, "200 K": 0.462, "250 K": 0.52, "300 K": 0.564, "400 K": 0.622, "500 K": 0.657, "600 K": 0.679}}, "run_times": ["r²SCAN+rVV10 relaxation, perturbation theory and Allen–Feldman sums in our DFT code (124 atoms): 1,636 s on 16 vCPUs (AMD EPYC)."]}